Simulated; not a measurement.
{"formula": "RbCoNbSe3", "space_group": "P2_1/m", "property": "magnetic ground state among collinear orders", "method": {"name": "r²SCAN", "program": "dft", "known_error": "On insulators without a U in our tests, it told rightly whether a magnet has a net moment or is an antiferromagnet in 124 of 135, missed measured ordered moments by 0.4 μB on average, and gave an order to 9 of 22 that really have none. Its competing phases and elements may have used any of our builds. Put on one zero, their energies agreed within 0.13 meV per atom in nine of ten, but about one magnetic run in fifty ended in another state."}, "notes": ["The moments are spins alone, and a site's is that within a sphere whose radius is about 0.4 of its atom's shortest bond.", "A label such as Se3 counts that element's sites, in the structure's order.", "r²SCAN's large moments can open a gap in a chalcogenide or pnictide of Fe, Co or Ni that is really a metal, as FeSe is, though a real gap may also be over twice as wide.", "r²SCAN puts the magnetic metals Cr, Fe and Co too low in energy beside many of their compounds, so this crystal's energy above the hull may be too high."], "caution": "Some of these results are doubtful; see the notes after them.", "values": {"magnetic_order": "antiferromagnetic", "kind_of_order_is_decided_in_this_method": true, "net_moment_μB_per_formula_unit": 0.0, "site_moments_μB": {"Co": [1.74, -1.74], "Nb": [0.53, -0.53], "Se3": [0.07, -0.07]}, "list_of_orders": [{"order": "the ground state's order (spins opposed in none of the Co–Co pairs at 2.72 Å, all at 8.19 Å and none at 8.74 Å)", "energy_meV_per_magnetic_atom": -2.0}, {"order": "spins opposed in none of the Co–Co pairs at 2.72 Å, all at 8.19 Å and all at 8.74 Å", "energy_meV_per_magnetic_atom": -1.5}, {"order": "spins opposed in none of the Co–Co pairs at 2.72 Å, none at 8.19 Å and all at 8.74 Å", "energy_meV_per_magnetic_atom": -0.4}, {"order": "parallel spins on Co with Nb opposed", "energy_meV_per_magnetic_atom": 0}, {"order": "spins opposed in all of the Co–Co pairs at 2.72 Å, all at 8.19 Å and all at 8.74 Å", "energy_meV_per_magnetic_atom": 54}]}, "structure": {"cell": {"a": 9.01, "b": 3.708, "c": 9.861, "beta": 116.68}, "sites": [["Rb", "2e", 0.2455, 0.25, 0.2582], ["Co", "2e", 0.086, 0.25, 0.6079], ["Nb", "2e", 0.7042, 0.25, 0.1755], ["Se", "2e", 0.1115, 0.25, 0.8577], ["Se", "2e", 0.5281, 0.25, 0.8652], ["Se", "2e", 0.7834, 0.25, 0.4572]], "relaxed_in": "r²SCAN", "starting_structure": "a calculated one from the Alexandria database"}, "ground_state": {"method": "r²SCAN", "program": "dft", "energy_above_hull_meV_per_atom": 35}, "notes_on_the_results": {"notes": ["By their coarse meshes of k-points, the list's energies can be several meV off.", "Spins are parallel out to 2.72 Å, and opposed in all of the Co–Nb pairs at 2.82 Å and in none of the Co–Co pairs at 3.71 Å.", "This is the lowest state found from 17 collinear starts. The list's distances and energies, per Co or Nb atom, are from rougher runs with fewer k-points, on the structure relaxed from parallel spins. With the full k-points, and relaxed only where that promised a gain, this state lies 1.9 meV per Co or Nb atom below the state whose large Co spins are parallel. Relaxing this order promised next to no gain, so its structure is the one to which the parallel start relaxed. The list leaves out further states, from +14.2 up."]}}